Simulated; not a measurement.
{"molecule": "YH2", "what": "How yttrium dihydride ionises, takes up an electron and breaks into ions, in the gas", "formula": "H2Y", "about": "Each species is calculated as one molecule in vacuum, in its lowest form found. Molecules are chosen to fill series, and some have never been made.", "series": ["The ions of MH2, in the gas", "The ions of YX2, in the gas", "The ions of YHₙ, in the gas", "Ions by the loss of H from MH2, in the gas", "Ions by the loss of X from YX2, in the gas", "Ions by the loss of H from YHₙ, in the gas"], "method": {"program": "PySCF 2.15.1, with density fitting. Our own code converges most of its orbitals, by direct minimisation, moves the atoms, and does some of its sums in a faster order.", "structures": "Relaxed in ωB97X-D3(BJ) and def2-TZVP (def2-SVP on C and H past 12 atoms), with core potentials beyond Kr, and with diffuse s and p functions for an anion. Differences of its forces gave the harmonic vibrations. Hirshfeld's charges and spins rest on spherical, spin-restricted Hartree–Fock atoms in their ground configurations, with fractional fillings.", "search": "A neutral's shapes, conformers and spins were searched with the learned potential OrbMol-v2, and then with DFT. Each ion was relaxed in its likely spins, first in def2-SVP, from the neutral's structure, from forms that the potential proposed and, with up to 8 atoms, from stretched and bent ones. It's the lowest form that any start reached, even if its bonds changed. Other isomers weren't searched for, and may lie lower.", "energies": "Differences of single points on those structures, with all electrons and scalar relativity (X2C), in x2c-TZVPPall with diffuse s, p and d functions (on H, x2c-TZVPall with a diffuse s). Each electronic state is the lowest found in ωB97X-D3(BJ), and the other methods start from it. Open shells are unrestricted, and so is a singlet where that was found to lower it. The main method is ωB97M-V, whose VV10 term is added after convergence, and B2GP-PLYP is a double hybrid. Each species has the spin that is lowest in ωB97M-V, unless all three other functionals put another lower. PBE0, and r²SCAN more so, tend to spread a hole or an extra electron too widely, which makes such ions too stable. An anion counts only if it holds its electron, in ωB97M-V and at its own structure, since the energy of one that doesn't depends on the basis.", "CCSD(T)": "On BHandHLYP's determinant of the same state, in x2c-QZVPPall with diffuse s to f functions (on H, x2c-TZVPPall with diffuse s and p). The empty orbitals are cut to the natural ones with fillings over about 10⁻⁴, and MP2 adds the rest. The valence is correlated, with the outer core of groups 1 to 12 and the filled d shell of groups 13 and 14. It isn't extrapolated to a complete basis.", "shared_terms": "Every method's value includes the same spin–orbit shift, from two-component X2C with Boettger's screening, in a split-valence basis, with 30% exact and 70% non-collinear Slater exchange, whose spin part is scaled where a transition metal's spin would otherwise change. In tests that scaling itself lowered a state by up to 0.14 eV (2% of an ionisation energy), and which states had it isn't recorded. The shift can also miss much of a degenerate level's lowering, which matters most in small radicals of heavy metals. Adiabatic values and thresholds are for 0 K, with the same unscaled zero-point energies. Vertical ones have none. An affinity is positive where the anion lies below the neutral.", "neutrals_whose_search_was_refined_in_PBE0-D3(BJ)_in_dft": ["YH2"]}, "checks_against_measurements": ["On 24 measured vertical ionisation energies of transition metals' compounds (d⁰ and d¹⁰ halides and oxides, metallocenes and two carbonyls), ωB97M-V is off by a mean of 0.22 eV (2.3%), which passes the limit of 5% that was set beforehand, as do its trends. It had no case like this one, so this counts as unchecked.", "On 23 measured adiabatic ionisation energies of transition metals' compounds (small oxides, carbonyls, Cp compounds and three monofluorides), ωB97M-V is off by a mean of 0.22 eV (2.9%), which passes the limit of 5% that was set beforehand, as do its trends. It had no case like this one, so this counts as unchecked.", "On 36 measured adiabatic electron affinities of transition metals' compounds (mostly oxides and carbonyls, with only two halides), ωB97M-V is off by a mean of 0.20 eV (9.8%), which passes the limit of 12% that was set beforehand, as do its trends. It had no case like this one, so this counts as unchecked.", "On 14 measured vertical detachment energies (two thirds of them of metal halides' closed-shell anions), ωB97M-V is off by a mean of 0.13 eV (2.7%), but that is too few to judge. It gave no value for 1 more. Its mean signed error is -2.0%, and its largest is 0.22 eV. Its differences between related molecules are 17% off, and 5 of the 5 that are clearly not zero have the right sign. The other methods' mean errors are PBE0-D3(BJ) 11.1% on 14, r²SCAN-D4 15.0% on 14, B2GP-PLYP-D3(BJ) 5.4% on 14, CCSD(T) 1.2% on 14.", "On 16 measured thresholds of dissociative ionisation (of halomethanes, three hydrides and three carbonyls), ωB97M-V is off by a mean of 0.25 eV (2.1%), which passes the limit of 3% that was set beforehand, as do its trends. It had no case like this one, so this counts as unchecked.", "Vertical affinities and the other thresholds have no check of their own."], "check_of_the_search": "120 of these molecules, of up to 25 atoms, were drawn at random and calculated again from other starts, with twice the search. Of 63 main-group ones, 59 kept their ionisation energies and adiabatic affinity within 0.05 eV (about 0.5% of an ionisation energy), and in 1 a value changed by over 0.2 eV or only one search found the ion. Of 57 with a transition metal, 54 kept their ionisation energies and adiabatic affinity within 0.05 eV (about 0.5% of an ionisation energy), and in none a value changed by over 0.2 eV or only one search found the ion.", "check_in_a_second_code": "Psi4 1.11 repeated ωB97M-V's single points for 56 small molecules drawn at random, from its own first guess and with no search for the electronic state. Of 99 adiabatic ionisation energies and affinities, 88 agree within 0.02 eV (about 0.2% of an ionisation energy, or 1% of an affinity), and 9 differ by over 0.1 eV. In 8 of those Psi4's total energies are the higher, as they would be if it stopped in a higher state. The median difference is 0.3 meV. ", "doubts": ["Some of these results are doubtful; see the notes after them."], "ionisation": {"vertical_ionisation_energy": {"eV": {"ωB97M-V": 6.21, "PBE0-D3(BJ)": 6.29, "r²SCAN-D4": 6.29, "B2GP-PLYP-D3(BJ)": 6.27, "CCSD(T)": 6.24}, "agreement": "They agree on its sign, and span 0.08 eV (1% of ωB97M-V's).", "of_which_eV": {"spin–orbit": 0.0}}, "adiabatic_ionisation_energy": {"eV": {"ωB97M-V": 6.14, "PBE0-D3(BJ)": 6.22, "r²SCAN-D4": 6.23, "B2GP-PLYP-D3(BJ)": 6.2, "CCSD(T)": 6.2}, "agreement": "They agree on its sign, and span 0.09 eV (1% of ωB97M-V's).", "of_which_eV": {"zero-point": 0.03, "spin–orbit": 0.0}}, "the_ion's_relaxation_from_the_neutral's_structure_in_ωB97M-V_eV": -0.1, "the_orbital_that_is_emptied_in_ωB97M-V": {"percent_on": {"Y 5s": 52, "Y 4d": 27, "beyond the free atoms' filled and partly filled shells": 17}, "rms_radius_Å": 1.9, "without_that_electron_it_is_a": "singlet"}}, "attachment": {"vertical_electron_affinity": {"eV": {"ωB97M-V": 0.76, "PBE0-D3(BJ)": 0.73, "r²SCAN-D4": 0.81, "B2GP-PLYP-D3(BJ)": 0.77, "CCSD(T)": 0.98}, "agreement": "They agree on its sign, and span 0.25 eV (33% of ωB97M-V's).", "of_which_eV": {"spin–orbit": 0.0}}, "adiabatic_electron_affinity": {"eV": {"ωB97M-V": 0.82, "PBE0-D3(BJ)": 0.77, "r²SCAN-D4": 0.87, "B2GP-PLYP-D3(BJ)": 0.82, "CCSD(T)": 1.05}, "agreement": "They agree on its sign, and span 0.28 eV (34% of ωB97M-V's).", "of_which_eV": {"zero-point": 0.03, "spin–orbit": 0.0}}, "anion's_vertical_detachment_energy": {"eV": {"ωB97M-V": 0.84, "PBE0-D3(BJ)": 0.79, "r²SCAN-D4": 0.88, "B2GP-PLYP-D3(BJ)": 0.85, "CCSD(T)": 1.06}, "agreement": "They agree on its sign, and span 0.27 eV (32% of ωB97M-V's).", "of_which_eV": {"spin–orbit": 0.01}}, "the_ion's_relaxation_from_the_neutral's_structure_in_ωB97M-V_eV": -0.02, "the_extra_electron's_orbital_in_the_relaxed_anion_in_ωB97M-V": {"percent_on": {"Y 5s": 52, "Y 4d": 20, "H 1s": 8, "beyond the free atoms' filled and partly filled shells": 21}, "rms_radius_Å": 2.6, "without_that_electron_it_is_a": "doublet"}}, "breaking": {"a_threshold_is": "The least energy that an electron has to bring, for two parts at rest in their lowest forms. An ion can appear later than that, since no barrier or rate of breaking is calculated, and attachment happens only at the molecule's resonances, which aren't calculated either. A negative threshold means that the step gives out energy. To break a bond into neutrals or an ion pair, an electron usually has to excite the molecule first, which can take several eV more than the energy given. Only the breaks that are listed were calculated, and another, such as one within a ligand or the loss of H2 or HX, may need less.", "breaks": [{"parts": [{"species": "YH", "name": "yttrium monohydride", "spins": {"YH": "singlet", "YH⁺": "doublet", "YH⁻": "doublet"}, "in_ωB97M-V_eV": {"adiabatic ionisation energy": 6.35, "adiabatic electron affinity": 0.2}}, {"species": "H", "name": "hydrogen atom", "spins": {"H": "doublet", "H⁺": "singlet", "H⁻": "singlet"}, "in_ωB97M-V_eV": {"adiabatic ionisation energy": 13.45, "adiabatic electron affinity": 0.76}}], "thresholds": [{"bond dissociation energy at 0 K": "YH2 → YH + H", "eV": {"ωB97M-V": 2.58, "PBE0-D3(BJ)": 2.71, "r²SCAN-D4": 2.98, "B2GP-PLYP-D3(BJ)": 2.52, "CCSD(T)": 2.47}, "agreement": "They agree on its sign, and span 0.51 eV (20% of ωB97M-V's).", "of_which_eV": {"zero-point": -0.12, "spin–orbit": 0.0}}, {"dissociative ionisation": "e⁻ + YH2 → YH⁺ + H + 2 e⁻", "eV": {"ωB97M-V": 8.92, "PBE0-D3(BJ)": 8.89, "r²SCAN-D4": 9.01, "B2GP-PLYP-D3(BJ)": 8.79, "CCSD(T)": 8.87}, "agreement": "They agree on its sign, and span 0.22 eV (2% of ωB97M-V's).", "of_which_eV": {"zero-point": -0.11, "spin–orbit": 0.0}, "dissociation_energy_of_YH2⁺_into_these_in_ωB97M-V_eV": 2.78}, {"dissociative ionisation": "e⁻ + YH2 → YH + H⁺ + 2 e⁻", "eV": {"ωB97M-V": 16.03, "PBE0-D3(BJ)": 16.35, "r²SCAN-D4": 16.59, "B2GP-PLYP-D3(BJ)": 16.09, "CCSD(T)": 16.07}, "agreement": "They agree on its sign, and span 0.56 eV (3% of ωB97M-V's).", "of_which_eV": {"zero-point": -0.12, "spin–orbit": 0.0}, "dissociation_energy_of_YH2⁺_into_these_in_ωB97M-V_eV": 9.89}, {"dissociative attachment": "e⁻ + YH2 → YH⁻ + H", "eV": {"ωB97M-V": 2.38, "PBE0-D3(BJ)": 2.22, "r²SCAN-D4": 2.19, "B2GP-PLYP-D3(BJ)": 2.35, "CCSD(T)": 2.18}, "agreement": "They agree on its sign, and span 0.20 eV (8% of ωB97M-V's).", "of_which_eV": {"zero-point": -0.15, "spin–orbit": -0.04}, "dissociation_energy_of_YH2⁻_into_these_in_ωB97M-V_eV": 3.2}, {"dissociative attachment": "e⁻ + YH2 → YH + H⁻", "eV": {"ωB97M-V": 1.81, "PBE0-D3(BJ)": 2.13, "r²SCAN-D4": 2.31, "B2GP-PLYP-D3(BJ)": 2.01, "CCSD(T)": 1.75}, "agreement": "They agree on its sign, and span 0.56 eV (31% of ωB97M-V's).", "of_which_eV": {"zero-point": -0.12, "spin–orbit": 0.0}, "dissociation_energy_of_YH2⁻_into_these_in_ωB97M-V_eV": 2.63}, {"ion pair": "e⁻ + YH2 → YH⁺ + H⁻ + e⁻", "eV": {"ωB97M-V": 8.16, "PBE0-D3(BJ)": 8.31, "r²SCAN-D4": 8.33, "B2GP-PLYP-D3(BJ)": 8.28, "CCSD(T)": 8.15}, "agreement": "They agree on its sign, and span 0.18 eV (2% of ωB97M-V's).", "of_which_eV": {"zero-point": -0.11, "spin–orbit": 0.0}}]}], "notes": ["In ωB97M-V the lowest dissociative ionisation here is e⁻ + YH2 → YH⁺ + H + 2 e⁻, at 8.92 eV. It's the lowest in the other methods too.", "In ωB97M-V the lowest dissociative attachment here is e⁻ + YH2 → YH + H⁻, at 1.81 eV. Another is lower in r²SCAN-D4."]}, "structures": [{"species": "YH2", "spin": "doublet", "⟨S²⟩_in_ωB97M-V": 0.75, "in_ωB97X-D3(BJ)": {"parts": [{"part": "Y", "count": 1, "Hirshfeld_charge_e": 0.53, "Hirshfeld_spin": 0.96}, {"part": "H", "count": 2, "distances_Å": {"Y–H": 1.969}, "Hirshfeld_charge_e": -0.27, "Hirshfeld_spin": 0.02}], "angles_degrees": {"H–Y–H": [119]}, "zero_point_energy_eV": 0.214, "harmonic_wavenumbers_cm⁻¹": "482 1454 1516", "atoms_Å": "Y 0.000 0.000 0.000; H -1.842 -0.482 0.503; H 0.997 -1.203 -1.197"}}, {"species": "YH2⁺", "spin": "singlet", "spins_relaxed": ["singlet", "triplet"], "starts_relaxed": {"by the learned potential": 22, "by DFT": 8}, "in_ωB97X-D3(BJ)": {"parts": [{"part": "Y", "count": 1, "Hirshfeld_charge_e": 1.38}, {"part": "H", "count": 2, "distances_Å": {"Y–H": 1.886}, "Hirshfeld_charge_e": -0.19}], "angles_degrees": {"H–Y–H": [109]}, "zero_point_energy_eV": 0.242, "harmonic_wavenumbers_cm⁻¹": "531 1669 1711", "atoms_Å": "Y 0.000 0.000 0.000; H -1.729 -0.595 0.463; H 0.822 -1.275 -1.120"}}, {"species": "YH2⁻", "spin": "singlet", "spins_relaxed": ["singlet", "triplet"], "electronic_energies_of_other_low_spins_over_this_one_eV": {"triplet": {"ωB97M-V": 0.56, "PBE0-D3(BJ)": 0.24, "r²SCAN-D4": 0.26, "B2GP-PLYP-D3(BJ)": 0.44}}, "starts_relaxed": {"by the learned potential": 36, "by DFT": 14}, "in_ωB97X-D3(BJ)": {"parts": [{"part": "Y", "count": 1, "Hirshfeld_charge_e": -0.38}, {"part": "H", "count": 2, "distances_Å": {"Y–H": 2.036}, "Hirshfeld_charge_e": -0.31}], "angles_degrees": {"H–Y–H": [112]}, "zero_point_energy_eV": 0.18, "harmonic_wavenumbers_cm⁻¹": "344 1242 1320", "atoms_Å": "Y 0.000 0.000 0.000; H -1.906 -0.506 0.508; H 0.853 -1.365 -1.251"}}], "notes_on_the_results": {"doubts": ["In the reference determinant of CCSD(T), YH2⁻ is a mixture of spins (⟨S²⟩ is 0.41, against 0.00 for a pure singlet), which makes CCSD(T) less sure.", "In the reference determinant of B2GP-PLYP-D3(BJ), YH⁻ is a mixture of spins (⟨S²⟩ is 0.93, against 0.75 for a pure doublet), which makes B2GP-PLYP-D3(BJ) less sure.", "In the reference determinant of CCSD(T), YH2⁻ at the neutral's structure is a mixture of spins (⟨S²⟩ is 0.36, against 0.00 for a pure singlet), which makes CCSD(T) less sure."]}, "run_times": ["ωB97X-D3(BJ) relaxations of a neutral species, with its vibrations, and its single points in four functionals and with spin–orbit coupling, and its ions at that structure, its Hartree–Fock orbitals and its dipole in small fields, in PySCF, 3 runs (1 to 3 atoms): 6 to 140 s each on 4 vCPUs (AMD EPYC).", "CCSD(T) in a quadruple-zeta basis, in PySCF, 9 runs (1 to 3 atoms): 4 to 55 s each on 4 vCPUs (AMD EPYC, Intel Xeon).", "search over the ions' shapes, conformers and spins, with the learned potential OrbMol-v2 (3 atoms): 18 s on 4 vCPUs (AMD EPYC).", "ωB97X-D3(BJ) relaxations of a cation, with its vibrations, and its single points in four functionals and with spin–orbit coupling, in PySCF, 3 runs (1 to 3 atoms): 4 to 41 s each on 4 vCPUs (AMD EPYC).", "ωB97X-D3(BJ) relaxations of an anion, with its vibrations, and its single points in four functionals and with spin–orbit coupling, in PySCF, 3 runs (1 to 3 atoms): 4 to 131 s each on 4 vCPUs (AMD EPYC).", "search over shapes, conformers and spins, with the learned potential OrbMol-v2 (2 atoms): 10 s on 4 vCPUs (AMD EPYC)."]}